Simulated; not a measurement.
{"material": "amorphous Ta₅₀Al₂₆Si₂₄ oxide", "family": "amorphous high-κ oxides", "design": {"base": "Ta", "second": "Si", "second_percent": 24, "third": "Al", "third_percent": 26, "fourth": null, "fourth_percent": 0, "nitrogen": 0}, "nominal_atomic_percent": {"Al": 8.33, "O": 67.95, "Si": 7.69, "Ta": 16.03}, "method": "One cell of this glass, which learned potentials quenched from the melt and DFT then relaxed. One cell's values scatter about the glass's. Springs kept the hot anions from pairing. So fast a quench leaves more disorder than a real glass has, and the composition may really crystallise or unmix. VASP then calculated the cells in r²SCAN+rVV10 at one k-point, without spin. A cell counts as relaxed if no force is over 0.15 eV/Å. A learned potential proposes how the ions follow a strain or a field, and directions in which it slides are pinned. That can leave one cell's modulus a fifth too high. The moduli are Voigt's averages, an upper bound. Neighbours are counted within 1.32 times the cation's usual distance to its three nearest anions, and their means are over the cations. The mean bond length averages each kind of bond's median. The formation energy is from the elements' crystals and molecules, whose runs had their own cutoff and k-meshes, with no correction. The electrons' responses are plain r²SCAN's. The spectrum is of independent electrons on a finer mesh, with the empty bands raised by HSE06's shift. Tauc's line is fitted where α is 30,000 to 200,000 per cm, and no gap is given where it ends well below the cells' lowest transitions. The index is at 633 nm, from ε∞ in a finite field, with that spectrum's dispersion.", "check_against_measurements": {"summary": "Against measurements on dense films and bulk glasses of oxides and oxynitrides, this method's mean error, and its root-mean-square error in a change, were: density 1% low and 5% (45 cases); Young's modulus 18% low and 21% (29 cases); index 1% high and 3% (34 cases); dielectric constant κ 3% low and 37% (76 cases); Tauc gap 13% low and 23% (31 cases, and 1 with no value). Over amorphous materials of all sorts, they were 1% high and 2% for 50 bond lengths, and 1% high and 13% for 53 coordination numbers. No formation energy or thermal conductivity was compared.", "properties": {"density": {"bar": "met", "least_change_taken_as_resolved": "12%"}, "Young's modulus": {"bar": "missed, with an error in a change of 21% (23% among films), against a bar of 11% and 64% for predicting no change", "least_change_taken_as_resolved": "26%"}, "refractive index": {"bar": "missed, with an error in a change of 4.1% among films, against a bar of 3.5% and 19% for predicting no change", "least_change_taken_as_resolved": "7%"}, "dielectric constant κ": {"bar": "missed, with an error in a change of 37% (45% among films), against a bar of 15% and 90% for predicting no change", "least_change_taken_as_resolved": "57%"}, "Tauc gap": {"bar": "missed, with an error in a change of 23%, against a bar of 9% and 39% for predicting no change", "least_change_taken_as_resolved": "26%"}, "mean bond length": {"bar": "missed, with an error in a change of 2.7% among films, against a bar of 2% and 22% for predicting no change", "least_change_taken_as_resolved": "4%"}, "mean coordination number": {"bar": "missed, with an error in a change of 13% (15% among films), against a bar of 10% and 69% for predicting no change", "least_change_taken_as_resolved": "17%"}}}, "atoms_in_the_cell": {"Al": 8, "O": 68, "Si": 8, "Ta": 16}, "density_g_per_cm3": 5.329, "youngs_modulus_gpa": 74.964, "mean_coordination": 4.656, "mean_bond_length_angstrom": 1.826, "formation_energy_ev_per_atom": -3.023, "static_dielectric_constant": 8.561, "refractive_index": 1.82, "tauc_gap_ev": 5.016, "bulk_modulus_gpa": 58.484, "shear_modulus_gpa": 29.138, "electronic_dielectric_constant": 3.215, "hse06_gap_between_levels_at_gamma_ev": 4.749, "failures": [], "structure_from_the_learned_potential": {"cubic_cell_side_angstrom": 11.169, "positions_angstrom": {"Al": [[6.148, 7.37, 7.731], [10.566, 9.336, 2.028], [9.824, 2.123, 0.38], [4.688, 9.983, 0.994], [6.253, 1.735, 2.847], [2.971, 7.305, 0.536], [2.788, 5.324, 9.071], [1.903, 10.133, 0.033]], "O": [[3.195, 9.09, 0.689], [1.292, 4.6, 9.677], [6.762, 4.311, 10.526], [6.745, 0.155, 3.371], [8.082, 7.826, 2.596], [5.872, 7.447, 9.441], [6.913, 1.927, 8.737], [1.354, 9.563, 9.632], [7.564, 8.944, 4.9], [10.905, 8.051, 3.139], [10.532, 6.504, 10.189], [6.007, 9.284, 1.811], [0.196, 10.732, 2.873], [9.675, 9.256, 6.422], [4.044, 0.202, 1.982], [3.793, 9.44, 8.72], [3.604, 5.026, 3.014], [9.017, 5.148, 8.297], [9.62, 9.412, 9.196], [10.039, 1.757, 2.041], [3.022, 3.066, 1.309], [4.308, 0.836, 8.216], [8.737, 0.212, 7.9], [3.319, 6.358, 5.305], [3.865, 10.048, 4.412], [2.017, 1.651, 3.329], [1.986, 1.83, 8.451], [9.062, 6.702, 5.605], [2.745, 4.072, 7.513], [6.288, 10.566, 8.234], [7.197, 1.254, 6.229], [2.385, 8.692, 6.423], [0.355, 7.9, 8.306], [8.158, 1.795, 0.009], [5.778, 2.02, 1.168], [7.567, 4.047, 6.134], [9.806, 3.49, 5.464], [4.749, 2.058, 3.752], [5.108, 3.195, 6.723], [2.503, 6.433, 7.661], [9.502, 0.939, 4.457], [0.085, 5.2, 7.017], [3.128, 1.244, 5.774], [4.587, 6.697, 0.791], [4.357, 5.133, 9.771], [7.464, 2.772, 3.594], [2.495, 7.105, 9.995], [7.712, 7.945, 7.392], [5.895, 5.718, 7.275], [0.444, 9.369, 0.6], [9.036, 10.363, 2.434], [5.154, 8.328, 6.588], [11.161, 11.038, 7.671], [10.877, 1.136, 10.495], [0.802, 6.018, 4.616], [10.088, 3.772, 10.976], [7.48, 6.487, 0.421], [4.989, 10.883, 10.619], [1.663, 6.767, 1.591], [4.604, 2.426, 10.168], [4.773, 7.432, 3.8], [2.383, 0.609, 11.096], [9.79, 5.96, 1.885], [9.565, 8.267, 0.622], [0.747, 4.3, 2.573], [2.248, 3.805, 5.013], [5.544, 4.971, 4.773], [10.497, 2.949, 8.343]], "Si": [[8.48, 8.21, 6.038], [4.816, 10.653, 8.977], [4.4, 5.881, 4.106], [5.983, 4.5, 6.28], [10.076, 0.49, 2.992], [8.675, 7.042, 1.316], [7.205, 0.672, 7.769], [9.788, 10.165, 7.742]], "Ta": [[10.629, 4.71, 9.519], [2.309, 3.585, 3.055], [5.757, 6.071, 10.662], [1.8, 5.285, 6.125], [0.235, 1.414, 8.752], [7.354, 9.54, 3.085], [8.349, 2.298, 5.109], [6.591, 2.522, 10.516], [3.528, 2.255, 7.277], [10.847, 8.379, 10.138], [0.285, 6.336, 2.769], [3.831, 1.644, 0.48], [9.386, 5.074, 6.511], [3.896, 8.39, 5.321], [2.201, 8.279, 8.335], [3.502, 0.722, 3.928]]}}, "structure_relaxed_by_dft": {"cubic_cell_side_angstrom": 11.129, "positions_angstrom": {"Al": [[6.13, 7.359, 7.714], [10.521, 9.29, 2.022], [9.773, 2.099, 0.386], [4.676, 9.964, 0.991], [6.219, 1.768, 2.826], [2.951, 7.282, 0.55], [2.762, 5.309, 9.053], [1.886, 10.099, 0.035]], "O": [[3.183, 9.068, 0.69], [1.277, 4.576, 9.656], [6.765, 4.306, 10.469], [6.702, 0.183, 3.346], [8.06, 7.806, 2.622], [5.837, 7.458, 9.422], [6.92, 1.92, 8.69], [1.341, 9.546, 9.589], [7.51, 8.93, 4.909], [10.859, 8.021, 3.156], [10.461, 6.48, 10.129], [5.999, 9.254, 1.785], [0.221, 10.68, 2.856], [9.661, 9.214, 6.377], [4.023, 0.227, 1.956], [3.806, 9.383, 8.712], [3.614, 4.992, 2.991], [8.955, 5.105, 8.257], [9.575, 9.413, 9.16], [10.015, 1.755, 2.049], [2.958, 3.085, 1.249], [4.311, 0.784, 8.147], [8.751, 0.241, 7.811], [3.289, 6.339, 5.256], [3.855, 10.018, 4.38], [1.983, 1.641, 3.323], [1.999, 1.832, 8.459], [9.036, 6.68, 5.552], [2.741, 4.071, 7.503], [6.312, 10.509, 8.213], [7.145, 1.234, 6.173], [2.364, 8.659, 6.397], [0.341, 7.893, 8.257], [8.107, 1.741, 0.04], [5.727, 2.058, 1.153], [7.555, 4.02, 6.12], [9.801, 3.473, 5.425], [4.71, 2.099, 3.721], [5.099, 3.182, 6.709], [2.514, 6.42, 7.638], [9.488, 0.913, 4.467], [0.092, 5.162, 7.073], [3.12, 1.256, 5.754], [4.564, 6.668, 0.809], [4.34, 5.115, 9.736], [7.461, 2.785, 3.547], [2.459, 7.072, 9.975], [7.706, 7.906, 7.38], [5.881, 5.703, 7.281], [0.445, 9.314, 0.601], [9.011, 10.328, 2.44], [5.131, 8.305, 6.579], [0.046, 10.978, 7.62], [10.819, 1.09, 10.477], [0.729, 5.97, 4.65], [10.026, 3.737, 10.92], [7.439, 6.473, 0.439], [4.992, 10.865, 10.583], [1.665, 6.74, 1.623], [4.587, 2.418, 10.072], [4.799, 7.407, 3.786], [2.356, 0.613, 11.03], [9.736, 5.922, 1.889], [9.517, 8.246, 0.628], [0.716, 4.272, 2.592], [2.241, 3.795, 4.997], [5.539, 4.96, 4.773], [10.451, 2.898, 8.309]], "Si": [[8.453, 8.176, 6.011], [4.835, 10.597, 8.948], [4.401, 5.859, 4.081], [5.976, 4.486, 6.279], [10.064, 0.484, 2.997], [8.637, 7.02, 1.33], [7.2, 0.667, 7.715], [9.785, 10.13, 7.691]], "Ta": [[10.571, 4.68, 9.457], [2.301, 3.563, 3.039], [5.734, 6.058, 10.626], [1.796, 5.264, 6.126], [0.246, 1.379, 8.742], [7.319, 9.519, 3.086], [8.324, 2.293, 5.077], [6.573, 2.515, 10.468], [3.526, 2.245, 7.277], [10.793, 8.356, 10.095], [0.267, 6.299, 2.784], [3.798, 1.66, 0.447], [9.369, 5.05, 6.47], [3.883, 8.359, 5.293], [2.199, 8.261, 8.305], [3.49, 0.727, 3.912]]}}, "run_times": ["melt and quench on the learned potential PET-MAD-S 1.6 (with VASP's single points, to correct its pressure), 6 runs (97 to 103 atoms): 2,812 to 7,262 s each on 4 vCPUs (AMD EPYC, Intel Xeon).", "r²SCAN+rVV10 relaxation in VASP, 6 runs (97 to 103 atoms): 276 to 1,035 s each on 16 vCPUs (AMD EPYC, Intel Xeon).", "r²SCAN response to a field in VASP, 4 runs (100 to 103 atoms): 1,124 to 2,067 s each on 16 vCPUs (AMD EPYC, Intel Xeon).", "r²SCAN+rVV10 force constants in VASP, 4 runs (100 to 103 atoms): 447 to 877 s each on 16 vCPUs (AMD EPYC, Intel Xeon).", "r²SCAN+rVV10 elastic constants in VASP, 6 runs (97 to 103 atoms): 598 to 1,089 s each on 16 vCPUs (AMD EPYC, Intel Xeon).", "HSE06 levels in VASP, 4 runs (100 to 103 atoms): 150 to 173 s each on 16 vCPUs (AMD EPYC, Intel Xeon).", "r²SCAN optical spectrum in VASP, 4 runs (100 to 103 atoms): 359 to 868 s each on 16 vCPUs (Intel Xeon)."]}